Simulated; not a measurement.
{"formula": "PtN2", "space_group": "Pa-3", "property": "point defect", "of": {"defect": "interstitial H"}, "method": {"name": "HSE06 supercell at one k-point, with the atoms held where r²SCAN left them after a search in PBEsol, and corrected for its size", "program": "VASP 6.6.1, with our DFT code for the band gap and the permittivities, our DFT code for the step to the valence-band top, and pydefect 0.10.1 for the correction", "known_error": "This sort of defect wasn't checked systematically, but donors' levels deeper than 0.1 eV were 0.3 eV from measured ones on average, and anion vacancies' 0.5 eV. Any check of this hybrid's levels against measurement, here or in the notes, used r²SCAN's step from the supercell's highest filled level to the valence-band top. None was repeated with the hybrid's own step, which is used here. That step is calculated in our DFT code, and is taken to be the same in VASP."}, "notes": ["Charges from +1 to −1 were calculated, in a supercell of 96 atoms whose images lie 9.6 Å apart. There, at one mean-value k-point, away from Γ, VASP relaxed eleven defect structures with PBEsol, and then, with r²SCAN, the best at each charge that the defect held. A relaxation stops, often at its first step in the second functional, once it is predicted to gain under 4 meV more in the first or 8 meV in the second, and that gain is counted. One that runs out of steps may have up to 50 meV left. The size correction (after Kumagai and Oba) uses a static permittivity of 19.2.", "Only the nearest neighbours are listed, so longer bonds may be left out.", "In such a compound of Pt, HSE06's gap may be too wide as well as too narrow, and the levels' depths err with it.", "The remaining notes are on the crystal's structure and ground state.", "The gap in r²SCAN is typically 20 to 30% too narrow, by our tests."], "caution": "The crystal's structure or ground state is in some doubt; see the notes after the results.", "structure": {"cell": {"a": 4.82}, "sites": [["Pt", "4a", 0, 0, 0], ["N", "8c", 0.4151, 0.4151, 0.4151]], "relaxed_in": "r²SCAN", "starting_structure": "a calculated one from the Open Quantum Materials Database"}, "values": {"host_band_gap_eV": 2.45, "stable_charges": [1, 0, -1], "transition_levels": [{"charges": "+1/0", "above_valence_band_eV": 1.18, "below_conduction_band_eV": 1.27}, {"charges": "0/-1", "above_valence_band_eV": 1.98, "below_conduction_band_eV": 0.47}]}, "ground_state": {"method": "r²SCAN", "program": "our DFT code", "energy_above_hull_meV_per_atom": 359, "magnetic_order": "none"}, "notes_on_the_results": {"notes": ["VASP then ran HSE06 on three of the defect's structures and on the perfect cell, with the atoms held. Those are the states that were stable in r²SCAN or might become so, and the hybrid hasn't tested any other charge. The valence-band top is the perfect cell's highest level, moved by HSE06's own step from its k-point to the true top, and the gap of 2.4 eV is HSE06's by our DFT code. These values leave out spin–orbit coupling, which narrows the ground state's gap by 0.02 eV. The step from the perfect cell's highest filled level to the valence-band top is 0.53 eV, by two HSE06 runs in our DFT code on r²SCAN's structures: the perfect supercell at its one k-point, and the crystal's own cell on a k-mesh. Having only one k-point shifts that level, usually downwards through the exact exchange, and counting the step from it cancels that error.", "As the Fermi level rises through the gap, the defect's charge goes from +1 to 0, then −1. (+1/0) lies 1.18 eV above the valence-band top and 1.27 eV below the conduction-band bottom. (0/−1) lies 1.98 eV above the valence-band top and 0.47 eV below the conduction-band bottom.", "Counting from the valence-band top, the study from r²SCAN's energies, in the same gap, has (+1/0) at 1.29 eV; (0/−1) at 1.92 eV.", "At a charge of +1, it has 1 N at 1.10 Å. At a charge of 0, with one unpaired electron and 76% of the atoms' spin on one Pt and two N, it has 1 N at 1.06 Å. At a charge of −1, it has 1 N at 1.08 Å.", "The remaining notes are on the crystal's structure and ground state.", "Learned potentials relaxed some other structures of this formula and put them higher, and DFT didn't calculate them, so one may still be lower."]}, "run_times": {"this_property": ["Our DFT code, r²SCAN single point (12 atoms, 5×5×5 k-mesh): 3 s on 4 vCPUs (AMD EPYC 9R45).", "Our DFT code, HSE06 single point with band energies (12 atoms, 5×5×5 k-mesh, bands at 2 k-points): 32 s on 16 vCPUs (AMD EPYC).", "Our DFT code, r²SCAN single point with band energies (12 atoms, 250 k-points, bands at 4 k-points): 4 s on 4 vCPUs (AMD EPYC 9R45).", "Our DFT code, r²SCAN DFPT Γ-point phonons, permittivity and Born charges with their ground state (12 atoms, 128 k-points, 432-point k-mesh for the density and further k-points of its own for the field's response): 42 s on 4 vCPUs (AMD EPYC 9R45).", "pydefect, finite-size charge corrections, 13 runs: 2 to 4 s each on 4 vCPUs, summing to 39 s.", "Our DFT code, HSE06 single point of the perfect supercell for the step to the valence-band top (96 atoms, 1 k-point): 55 s on 16 vCPUs (Intel Xeon).", "Our DFT code, HSE06 single point with band edges for the step to the valence-band top (12 atoms, 125 k-points): 67 s on 16 vCPUs (Intel Xeon).", "Its runs, timed or not, include those on the perfect crystal, and the semilocal search for the defect's structures."]}}